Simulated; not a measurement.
{"formula": "Fe2CoIr9", "space_group": "P4/mmm", "property": "electric field gradients and quadrupole couplings", "method": {"name": "r²SCAN", "program": "dft", "known_error": "These runs use the DFT code's usual PAW data, as the ground state did."}, "notes": ["The gradients are for atoms at rest. Vzz is the tensor's principal value of largest size. A coupling is the size of eQVzz/h, for the isotope's tabulated quadrupole moment Q (Stone, IAEA, INDC(NDS)-0833, 2021). A site's number counts its element's sites in the structure's order.", "Spin–orbit coupling is left out, which can move the gradients at and beside Ir. In our tests it moved some heavy elements' by next to nothing, and Bi's in Bi₂Se₃ by over half.", "The gradients are those of the magnetic state, whose order, uneven filling of the orbitals or slight distortion can give a site a gradient or an asymmetry that the structure's symmetry forbids. Where it makes a site's atoms differ, the largest is given. An NQR line leaves out the hyperfine field of that order, which would split it.", "The remaining notes are on the crystal's structure and ground state.", "r²SCAN puts the magnetic metals Cr, Fe and Co too low in energy beside many of their compounds, so one that has been made can seem unstable, most of all where that element is among its competing phases.", "r²SCAN can give a metal moments that are too large, or that the real one lacks, and can choose the wrong order."], "caution": "Some of these results are doubtful; see the notes after them.", "structure": {"cell": {"a": 3.809, "c": 11.338}, "sites": [["Fe", "2g", 0, 0, 0.3333], ["Co", "1a", 0, 0, 0], ["Ir", "1c", 0.5, 0.5, 0], ["Ir", "2e", 0, 0.5, 0.5], ["Ir", "2h", 0.5, 0.5, 0.3327], ["Ir", "4i", 0, 0.5, 0.1655]], "relaxed_in": "r²SCAN", "starting_structure": "a calculated one from the Alexandria database"}, "values": {"sites": {"Fe": {"Vzz_1e21_V_per_m2": -0.58, "asymmetry": 0.0}, "Co": {"Vzz_1e21_V_per_m2": -2.18, "asymmetry": 0.0, "isotope": "59Co", "quadrupole_coupling_size_MHz": 22.1, "highest_NQR_line_MHz": 4.74}, "Ir1": {"Vzz_1e21_V_per_m2": -5.66, "asymmetry": 0.0, "Vzz_axis": "along c", "isotope": "191Ir", "quadrupole_coupling_size_MHz": 112, "highest_NQR_line_MHz": 55.9}, "Ir2": {"Vzz_1e21_V_per_m2": -5.85, "asymmetry": 0.14, "Vzz_axis": "at right angles to c", "isotope": "191Ir", "quadrupole_coupling_size_MHz": 115, "highest_NQR_line_MHz": 57.9}, "Ir3": {"Vzz_1e21_V_per_m2": -4.33, "asymmetry": 0.0, "Vzz_axis": "along c", "isotope": "191Ir", "quadrupole_coupling_size_MHz": 85.5, "highest_NQR_line_MHz": 42.8}, "Ir4": {"Vzz_1e21_V_per_m2": -7.14, "asymmetry": 0.04, "Vzz_axis": "at right angles to c", "isotope": "191Ir", "quadrupole_coupling_size_MHz": 141, "highest_NQR_line_MHz": 70.5}}}, "ground_state": {"method": "r²SCAN", "program": "dft", "energy_above_hull_meV_per_atom": 43, "magnetic_order": "antiferromagnetic"}, "notes_on_the_results": {"notes": ["At Ir3, a coarser mesh of k-points changes the gradient by 6%.", "By Löwdin's projections in the DFT code, Ir1's d orbitals hold 7.92 electrons, and dxy + dx²−y² − (dxz + dyz)/2 − dz² is +0.10, with z along the axis of Vzz; Ir2's d orbitals hold 7.96 electrons, and dxy + dx²−y² − (dxz + dyz)/2 − dz² is +0.10, with z along the axis of Vzz; Ir4's d orbitals hold 7.95 electrons, and dxy + dx²−y² − (dxz + dyz)/2 − dz² is +0.09, with z along the axis of Vzz. These counts move charge from anions to cations, so they compare only between sites with like neighbours, and to about 0.03 electron. A positive imbalance makes Vzz more positive, but uneven p orbitals, which aren't counted, often outweigh it.", "The gradient at Ir1, Ir2, Ir3 and Ir4 is less sure than the known error says.", "At Fe and Co, a coarser mesh of k-points may change the gradient by up to a quarter, or by 0.04 × 10²¹ V/m² where it is small."]}, "run_times": {"this_property": ["r²SCAN single point with electric field gradients (24 atoms, 576 k-points, spin-polarised): 3.5 min on 16 vCPUs (Intel Xeon).", "r²SCAN single point with electric field gradients on a coarser k-mesh as a check (24 atoms, 294 k-points, spin-polarised): 2.0 min on 16 vCPUs (Intel Xeon).", "r²SCAN single point (24 atoms, 294 k-points, spin-polarised): 51 s on 16 vCPUs (AMD EPYC).", "Together these used 1.7 vCPU-hours."]}}